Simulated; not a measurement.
{"formula": "HgZn2Se3", "space_group": "Cc", "property": "infrared spectrum", "method": {"name": "r²SCAN+rVV10, from the harmonic vibrations at Γ and the Born charges, with the response to a field in r²SCAN", "program": "dft", "known_error": "In our tests of r²SCAN on 200 measured infrared and Raman lines of 41 crystals, half of the frequencies were within 1.6% and nine in ten within 7%, soft ones worst, but no intensity was compared with a measurement."}, "notes": ["By symmetry, the optical modes are 16A′ + 17A″, seen in both Raman and infrared spectra.", "Only a few kinds of bond are examined in naming a mode's motion, so it may also stretch others.", "The lines are at their harmonic, transverse frequencies. Stability away from Γ wasn't calculated. Intensities are areas, averaged over directions and for a mole of the formula as it's written. A relative one has the largest as 100. Brackets give the direction of the field that is absorbed. Only the main shares of the kinetic energy are given.", "The values leave out spin–orbit coupling.", "The remaining notes are on the crystal's structure and ground state.", "Without spin–orbit coupling, a narrow gap in r²SCAN+rVV10 of a compound of Sb, Te, Hg or Tl can be too wide as well as too narrow.", "With spin–orbit coupling a gap in r²SCAN+rVV10 is usually too narrow, so it needn't be nearer the real one than the gap without."], "caution": "Some of these results are doubtful; see the notes after them.", "structure": {"cell": {"a": 7.094, "b": 12.335, "c": 7.073, "beta": 109.09}, "sites": [["Hg", "4a", 0, 0.0873, 0], ["Zn", "4a", 0.0025, 0.417, 0.0037], ["Zn", "4a", 0.0034, 0.2545, 0.5056], ["Se", "4a", 0.1055, 0.4184, 0.3698], ["Se", "4a", 0.1379, 0.2629, 0.8726], ["Se", "4a", 0.1405, 0.0947, 0.3961]], "relaxed_in": "r²SCAN+rVV10", "starting_structure": "a calculated one from the Alexandria database"}, "values": {"infrared_active_lines": 33, "strongest_line_cm-1": 199, "its_intensity_km_per_mol": 141, "total_intensity_km_per_mol": 1099, "highest_polar_longitudinal_frequency_cm-1": 241, "lines": [{"frequency_cm-1": 28, "symmetry": "A″ (∥ b)", "relative_intensity": 0, "raman_active": true, "kinetic_energy": "Hg 74%, Se 20%"}, {"frequency_cm-1": 29, "symmetry": "A′ (⊥ b)", "relative_intensity": 1, "raman_active": true, "kinetic_energy": "Hg 69%, Se 22%"}, {"frequency_cm-1": 38, "symmetry": "A″ (∥ b)", "relative_intensity": 0, "raman_active": true, "kinetic_energy": "Hg 68%, Se 20%"}, {"frequency_cm-1": 41, "symmetry": "A′ (⊥ b)", "relative_intensity": 4, "raman_active": true, "kinetic_energy": "Hg 48%, Se 27%, Zn 25%"}, {"frequency_cm-1": 50, "symmetry": "A′ (⊥ b)", "relative_intensity": 4, "raman_active": true, "kinetic_energy": "Zn 35%, Hg 34%, Se 31%"}, {"frequency_cm-1": 57, "symmetry": "A″ (∥ b)", "relative_intensity": 7, "raman_active": true, "kinetic_energy": "Hg 39%, Zn 32%, Se 29%"}, {"frequency_cm-1": 64, "symmetry": "A″ (∥ b)", "relative_intensity": 0, "raman_active": true, "kinetic_energy": "Zn 54%, Se 36%"}, {"frequency_cm-1": 69, "symmetry": "A′ (⊥ b)", "relative_intensity": 0, "raman_active": true, "kinetic_energy": "Zn 51%, Se 37%"}, {"frequency_cm-1": 78, "symmetry": "A′ (⊥ b)", "relative_intensity": 2, "raman_active": true, "kinetic_energy": "Zn 57%, Se 36%"}, {"frequency_cm-1": 81, "symmetry": "A″ (∥ b)", "relative_intensity": 0, "raman_active": true, "kinetic_energy": "Zn 58%, Se 36%"}, {"frequency_cm-1": 131, "symmetry": "A″ (∥ b)", "relative_intensity": 6, "raman_active": true, "kinetic_energy": "Zn 45%, Se 29%, Hg 27%"}, {"frequency_cm-1": 135, "symmetry": "A′ (⊥ b)", "relative_intensity": 23, "raman_active": true, "kinetic_energy": "Se 39%, Zn 39%, Hg 22%"}, {"frequency_cm-1": 147, "symmetry": "A′ (⊥ b)", "relative_intensity": 23, "raman_active": true, "kinetic_energy": "Zn 45%, Se 39%, Hg 16%"}, {"frequency_cm-1": 147, "symmetry": "A″ (∥ b)", "relative_intensity": 1, "raman_active": true, "kinetic_energy": "Zn 45%, Se 39%, Hg 16%"}, {"frequency_cm-1": 154, "symmetry": "A″ (∥ b)", "relative_intensity": 24, "raman_active": true, "kinetic_energy": "Se 52%, Zn 37%"}, {"frequency_cm-1": 160, "symmetry": "A′ (⊥ b)", "relative_intensity": 79, "raman_active": true, "kinetic_energy": "Se 76%"}, {"frequency_cm-1": 166, "symmetry": "A″ (∥ b)", "relative_intensity": 34, "raman_active": true, "kinetic_energy": "Se 91%"}, {"frequency_cm-1": 171, "symmetry": "A′ (⊥ b)", "relative_intensity": 10, "raman_active": true, "kinetic_energy": "Se 90%"}, {"frequency_cm-1": 177, "symmetry": "A″ (∥ b)", "relative_intensity": 19, "raman_active": true, "kinetic_energy": "Se 76%, Zn 19%"}, {"frequency_cm-1": 178, "symmetry": "A′ (⊥ b)", "relative_intensity": 96, "raman_active": true, "kinetic_energy": "Se 73%, Zn 23%"}, {"frequency_cm-1": 182, "symmetry": "A″ (∥ b)", "relative_intensity": 7, "raman_active": true, "kinetic_energy": "Se 68%, Zn 29%"}, {"frequency_cm-1": 193, "symmetry": "A″ (∥ b)", "relative_intensity": 37, "raman_active": true, "kinetic_energy": "Se 60%, Zn 40%", "motion": "stretches Zn–Se"}, {"frequency_cm-1": 198, "symmetry": "A′ (⊥ b)", "relative_intensity": 35, "raman_active": true, "kinetic_energy": "Se 62%, Zn 38%", "motion": "stretches Zn–Se"}, {"frequency_cm-1": 199, "symmetry": "A′ (⊥ b)", "relative_intensity": 100, "raman_active": true, "kinetic_energy": "Zn 55%, Se 44%", "motion": "stretches Zn–Se"}, {"frequency_cm-1": 200, "symmetry": "A″ (∥ b)", "relative_intensity": 62, "raman_active": true, "kinetic_energy": "Zn 50%, Se 49%", "motion": "stretches Zn–Se"}, {"frequency_cm-1": 205, "symmetry": "A′ (⊥ b)", "relative_intensity": 46, "raman_active": true, "kinetic_energy": "Se 56%, Zn 44%", "motion": "stretches Zn–Se"}, {"frequency_cm-1": 206, "symmetry": "A″ (∥ b)", "relative_intensity": 2, "raman_active": true, "kinetic_energy": "Se 64%, Zn 35%", "motion": "stretches Zn–Se"}, {"frequency_cm-1": 212, "symmetry": "A″ (∥ b)", "relative_intensity": 11, "raman_active": true, "kinetic_energy": "Se 62%, Zn 38%", "motion": "stretches Zn–Se"}, {"frequency_cm-1": 212, "symmetry": "A′ (⊥ b)", "relative_intensity": 42, "raman_active": true, "kinetic_energy": "Se 57%, Zn 43%", "motion": "stretches Zn–Se"}, {"frequency_cm-1": 215, "symmetry": "A″ (∥ b)", "relative_intensity": 36, "raman_active": true, "kinetic_energy": "Se 65%, Zn 34%", "motion": "stretches Zn–Se"}, {"frequency_cm-1": 218, "symmetry": "A′ (⊥ b)", "relative_intensity": 6, "raman_active": true, "kinetic_energy": "Se 66%, Zn 34%", "motion": "stretches Zn–Se"}, {"frequency_cm-1": 225, "symmetry": "A′ (⊥ b)", "relative_intensity": 48, "raman_active": true, "kinetic_energy": "Se 62%, Zn 37%", "motion": "stretches Zn–Se"}, {"frequency_cm-1": 226, "symmetry": "A″ (∥ b)", "relative_intensity": 15, "raman_active": true, "kinetic_energy": "Se 62%, Zn 38%", "motion": "stretches Zn–Se"}]}, "ground_state": {"method": "r²SCAN+rVV10", "program": "dft", "energy_above_hull_meV_per_atom": 15, "magnetic_order": "none"}, "notes_on_the_results": {"notes": ["The second strongest line, at 178 cm⁻¹, is 96% as strong as the strongest, so a small error could make them change places.", "The Born charges, as means over directions and each element's atoms, are 2.66 for Hg, 2.12 for Zn and −2.30 for Se."]}, "run_times": {"this_property": ["r²SCAN+rVV10 finite-difference Γ-point phonons with their ground state (12 atoms, 100 k-points): 5.0 min on 16 vCPUs (AMD EPYC).", "r²SCAN DFPT permittivity and Born charges with their ground state (12 atoms, 100 k-points, further k-points of its own for the field's response): 8 s on one H100 GPU.", "Together these used 79 vCPU-minutes and 8 s of an H100."]}}